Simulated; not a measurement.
{"formula": "EuPdH3", "space_group": "Pm-3m", "property": "surface energy and work function", "of": {"face": "(1 1 1)", "termination": "half a plane of Pd, with EuH3 at 1.09 Å beneath it as cut"}, "method": {"name": "r²SCAN on a slab", "program": "dft", "known_error": "In our r²SCAN tests on four faces of Fe and Ni, work functions were 0.25 to 1.0 eV too low, and Fe's mean surface energy matched measurement; other magnets' are untested."}, "notes": ["The slab was started in the crystal's magnetic order, and no other was tried at the face.", "The surface stress is rough: in our test on one face of a metal, it went from 0.8 to 1.9 N/m with the mesh and the thickness.", "The moments are sizes, for each element's outermost atoms, however deep those lie. Each is within a sphere whose radius is about 0.4 of its atom's shortest bond, so a change in that bond at the face changes the value by that alone.", "The cut leaves half of one plane on each side, and a face that ends in a whole plane can have very different values.", "The cut breaks 24.1 Eu–H (2.68 Å), 24.1 Eu–Pd (3.28 Å), 12.1 Eu–Eu (3.79 Å) and 12.1 Pd–H (1.89 Å) bonds per nm², for the two new faces together.", "The slab is bare and stoichiometric. A learned potential (PET-OMat) chose its cut and starting positions, from which r²SCAN relaxed it. A reconstruction may have been missed, and no other thickness was tried.", "The remaining notes are on the crystal's structure and ground state.", "r²SCAN puts Eu's filled 4f levels too high, which narrows the gap of a compound of divalent Eu or closes it, and its volume can be 5% too small.", "r²SCAN can choose the wrong magnetic order in a metal."], "structure": {"cell": {"a": 3.789}, "sites": [["Eu", "1a", 0, 0, 0], ["Pd", "1b", 0.5, 0.5, 0.5], ["H", "3c", 0, 0.5, 0.5]], "relaxed_in": "r²SCAN", "starting_structure": "a measured one, of the deuterated compound, from the Crystallography Open Database", "slab": {"atoms": 50, "thickness_A": 10.9, "surface_cell": {"a": 5.36, "b": 9.28, "gamma": 90.0}}}, "values": {"surface_energy_J_per_m2": 0.96, "work_function_eV": 2.61, "tensile_surface_stress_averaged_over_directions_N_per_m": 0.7, "outer_atoms_move_out_from_slab_middle_A": {"Pd": -0.61}, "moment_within_spheres_of_topmost_atoms_μB": {"Eu": 6.75}, "their_moment_within_spheres_in_the_crystal_μB": {"Eu": 6.74}}, "ground_state": {"method": "r²SCAN", "program": "dft", "energy_above_hull_meV_per_atom": 0, "magnetic_order": "ferromagnetic"}, "notes_on_the_results": {"notes": ["Another cut of this face gives 1.0 J/m², as the mean of its two sides."]}, "run_times": {"this_property": ["The learned potential PET-OMat, first guess at the structure, which DFT may not use (5 atoms): 9 s on 4 vCPUs (Intel Xeon).", "The learned potential PET-OMat, screening and relaxations of candidate slabs, 3 runs (at most 96 atoms): from 25 s (1 face) to 1.7 min (7 faces) on 16 vCPUs, summing to 3.1 min.", "r²SCAN relaxation in a fixed cell, 5 runs (spin-polarised, cell with vacuum): from 21 s (15 atoms, 100 k-points, 6 steps) to 2.2 min (50 atoms, 28 k-points, 7 steps) on 16 vCPUs (AMD EPYC), summing to 4.2 min.", "r²SCAN single point, 7 runs (spin-polarised): from 15 s (10 atoms, 2,178 k-points) to 2.0 min (50 atoms, 66 k-points, cell with vacuum) on 16 vCPUs (AMD EPYC), summing to 5.5 min.", "r²SCAN single point, 3 runs (5 atoms, spin-polarised): from 28 s (4,050 k-points) to 82 s (4,125 k-points) on 4 vCPUs (AMD EPYC), summing to 3.0 min.", "Together these used 3.6 vCPU-hours.", "These runs were for 5 cuts of its faces together."]}}